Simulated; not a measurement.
{"formula": "Y4AuPTe2", "space_group": "P2/m", "property": "relaxed structure and formation energy", "method": {"name": "r²SCAN+rVV10", "program": "our DFT code"}, "notes": ["A learned potential took the relaxation's first steps, and DFT finished it. No distortion of lower symmetry was looked for, except any that an order of spins or orbitals brings, so the crystal may be unstable against one.", "The values with spin–orbit coupling rest on a further run, with no atom moved. All the others leave it out. In our tests on six compounds, our DFT code and VASP differed by 0.01 eV per atom on average in the coupling's effect on the formation energy.", "The hull is built from a list of measured and predicted phases of these elements, in the same method. Most of those were relaxed by a learned potential and then loosely by DFT, which in a few left the potential's cell as it was.", "In our tests the cohesive energies of 22 transition metals missed by 0.4 eV per atom on average, and a compound carries its elements' errors in proportion.", "The states at the Fermi level are averaged over about 0.1 eV.", "A label such as Y1 counts that element's sites, in the structure's order.", "Our list of phases has no other structure of this formula, so none was compared."], "values": {"formation_energy_eV_per_atom": -1.484, "energy_above_hull_meV_per_atom": 73, "cohesive_energy_eV_per_atom": 5.2, "band_gap_eV": 0.0, "states_at_fermi_level_per_eV_per_atom": 0.6, "unenhanced_sommerfeld_coefficient_mJ_per_K2_per_mol_of_atoms": 1.4, "density_g_per_cm3": 6.53, "volume_Å3_per_atom": 26.64, "magnetic_order": "none", "formation_energy_with_spin_orbit_eV_per_atom": -1.498, "band_gap_with_spin_orbit_eV": 0.0, "states_at_fermi_level_with_spin_orbit_per_eV_per_atom": 0.58, "dimensions_of_bonding": 3, "is_polar": false, "nearest_neighbours_Å": {"Y–P": 2.83, "Y–Au": 2.89, "Y–Te": 3.08}, "neighbours": {"Y1": "2 P at 2.83 Å, 1 Au at 2.93 Å and 3 Te (1 at 3.08 and 2 at 3.15 Å)", "Y2": "1 P at 2.84 Å, 2 Au at 2.89 Å and 3 Te (2 at 3.09 and 1 at 3.16 Å) [YPTe₃, with angles of 84, 85, 91 and 175°]", "Au": "6 Y (4 at 2.89 and 2 at 2.93 Å) [octahedron, angles 84 to 96°]", "P": "6 Y (4 at 2.83 and 2 at 2.84 Å)", "Te1": "6 Y (4 at 3.15 and 2 at 3.16 Å)", "Te2": "6 Y (2 at 3.08 and 4 at 3.09 Å)"}, "shortest_distances_of_other_pairs_Å": {"Y–Y": 3.87}, "lowest_mixture_of_other_formulas": [{"formula": "Y2PTe", "space_group": "P6_3/mmc", "share_of_atoms": 0.5, "formation_energy_eV_per_atom": -1.838, "structure_is_by_analogy": true}, {"formula": "Y6AuTe5", "space_group": "C2/m", "share_of_atoms": 0.3, "formation_energy_eV_per_atom": -1.502, "structure_is_from": "Alexandria"}, {"formula": "YAu", "space_group": "Cmcm", "share_of_atoms": 0.2, "formation_energy_eV_per_atom": -0.939, "structure_is_from": "the Materials Project"}], "energy_above_that_mixture_meV_per_atom": 73}, "structure": {"cell": {"a": 7.376, "b": 4.123, "c": 7.39, "beta": 108.48}, "sites": [["Y", "2m", 0.2174, 0, 0.7306], ["Y", "2n", 0.2202, 0.5, 0.2466], ["Au", "1a", 0, 0, 0], ["P", "1f", 0, 0.5, 0.5], ["Te", "1e", 0.5, 0.5, 0], ["Te", "1g", 0.5, 0, 0.5]], "relaxed_in": "r²SCAN+rVV10", "before_relaxation": {"source": "a calculated one from the Alexandria database", "space_group": "P2/m", "cell": {"a": 7.389, "b": 4.148, "c": 7.454, "beta": 108.36}, "sites": [["Y", "2m", 0.2167, 0, 0.7283], ["Y", "2n", 0.222, 0.5, 0.2508], ["Au", "1a", 0, 0, 0], ["P", "1f", 0, 0.5, 0.5], ["Te", "1e", 0.5, 0.5, 0], ["Te", "1g", 0.5, 0, 0.5]]}}, "notes_on_the_results": {"notes": ["Through its 2 P and 3 Te, Y1 shares edges with 8 Y, and corners with 9 Y (Y–P/Te–Y 86 to 180°). Through its 1 P and 3 Te, Y2 shares edges with 5 Y, and corners with 10 Y (Y–P/Te–Y 84 to 180°). That count leaves out Au.", "The formation energy is relative to hcp Y (ferromagnetic in r²SCAN+rVV10, unlike the real metal; the moments lower that metal by about 40 meV per Y atom), fcc Au, black P (measured enthalpies usually start from red P or else from white P, which lies higher) and trigonal Te.", "Weak moments appear on a coarse mesh of k-points, but not on the finest."], "on_the_method": {"known_error": "On compounds with a large volume per atom in our tests, it missed measured formation enthalpies by 0.06 eV per atom and volumes by 1.7% on average. Its competing phases and elements may have used any of our builds. Put on one zero, their energies agreed within 0.13 meV per atom in nine of ten, but about one magnetic run in fifty ended in another state."}}, "run_times": {"relaxation_and_ground_state": ["The learned potential PET-MAD, first guess at the structure, which DFT may not use (8 atoms): 12 s on 4 vCPUs (AMD EPYC).", "Our DFT code, r²SCAN+rVV10 single point, 2 runs (8 atoms): 16 s (48 k-points, spin-polarised) and 22 s (144 k-points, light settings) on 4 vCPUs (Intel Xeon).", "Our DFT code, r²SCAN+rVV10 single point, 9 runs (spin-polarised): from 6 s (8 atoms, 144 k-points, light settings) to 68 s (8 atoms, 420 k-points) on 16 vCPUs, summing to 3.1 min.", "Our DFT code, r²SCAN+rVV10 relaxation (8 atoms, 168 k-points, spin-polarised, 6 steps): 26 s on 16 vCPUs (Intel Xeon).", "Our DFT code, r²SCAN+rVV10 single point with band energies (8 atoms, 240 k-points, bands at 299 k-points): 15 s on 16 vCPUs (Intel Xeon).", "Our DFT code, r²SCAN+rVV10 single point with density of states (8 atoms, 105 k-points, 840-point k-mesh for the density of states): 6 s on 16 vCPUs (AMD EPYC).", "Our DFT code, r²SCAN+rVV10+SOC single point with density of states (8 atoms, 105 k-points, 840-point k-mesh for the density of states): 42 s on 16 vCPUs (Intel Xeon).", "Together these used 77 vCPU-minutes."]}}